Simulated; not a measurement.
{"formula": "Rb4CrSe4", "space_group": "P4_2/nmc", "property": "orbital make-up of the electronic states", "method": {"name": "r²SCAN+rVV10, with Löwdin's projections of the states", "program": "our DFT code", "known_error": "In our tests on 61 crystals, our DFT code and VASP agreed within 0.05 eV on a centre and 1 point on a share nine times in ten, but another choice of orbitals often changes a share by 10 to 60% of itself, and typically moves a centre by 0.1 eV, or by 0.3 for an early metal's d and 0.7 for a metal's p."}, "notes": ["Our DFT code projects the states on free atoms' orbitals, made orthogonal by Löwdin's method, and our own script averages over energy, so counts and shares are approximate.", "A shell's centre is the mean energy of the middle 80% of its filled states, over all its element's atoms, and its marks are the means around their 10% and 90% points. Its count includes its share of the bonds, so a formally empty shell has one too.", "Energies are from the valence-band top, and states are counted down to −17 eV. A shell may have gaps between its marks, so its centre is a mean and needn't be a level. Weight in a distant band can pull a mark far out, and the centre too.", "The shares of the highest filled and the lowest empty state are means over any states that are degenerate with them. Those within 0.3 eV can differ, since a flatter band nearby can outweigh that state.", "The rest of the states lies in shells that aren't named, such as most elements' outer s, or in no orbital, as between the atoms. Most metals' empty p shells aren't projected on, so their neighbours' counts and shares take in part of that weight.", "These states are calculated without spin–orbit coupling, which would split Rb 4p and Se 4p.", "The remaining notes are on the crystal's structure and ground state.", "Without a U, the gap in r²SCAN+rVV10 of a compound with moments on an open d shell can be several times too narrow.", "r²SCAN+rVV10 can choose the wrong magnetic order, or give one to a crystal that really has none."], "caution": "The crystal's structure or ground state is in some doubt; see the notes after the results.", "values": {"filled_shells": {"Rb 4p": {"electrons_per_atom": 6.0, "centre_eV": -10.99, "lower_mark_eV": -11.3, "upper_mark_eV": -10.8}, "Cr 3d": {"electrons_per_atom": 4.8, "centre_eV": -2.26, "lower_mark_eV": -3.9, "upper_mark_eV": -0.4}, "Se 4p": {"electrons_per_atom": 5.0, "centre_eV": -1.7, "lower_mark_eV": -2.9, "upper_mark_eV": -0.5}}, "shares_within_0.3_eV_of_the_valence_band_top_percent": {"Se 4p": 59, "Cr 3d": 36, "the rest": 6}, "shares_within_0.3_eV_of_the_conduction_band_bottom_percent": {"Cr 3d": 47, "Se 4p": 40, "the rest": 14}, "shares_of_the_highest_filled_state_percent": {"Se 4p": 63, "Cr 3d": 34, "the rest": 3}, "shares_of_the_lowest_empty_state_percent": {"Cr 3d": 48, "Se 4p": 34, "the rest": 18}, "other_spins_edge_below_the_valence_band_top_eV": 0.56, "other_spins_edge_above_the_conduction_band_bottom_eV": 1.0, "top_and_bottom_have_opposite_spins": false}, "structure": {"origin_choice": 2, "cell": {"a": 9.429, "c": 7.146}, "sites": [["Rb", "8g", 0.25, 0.0277, 0.5953], ["Cr", "2a", 0.75, 0.25, 0.75], ["Se", "8g", 0.25, 0.5438, 0.0712]], "relaxed_in": "r²SCAN+rVV10", "starting_structure": "a calculated one from the Alexandria database"}, "ground_state": {"method": "r²SCAN+rVV10", "program": "our DFT code", "energy_above_hull_meV_per_atom": 3, "magnetic_order": "ferromagnetic", "kind_of_order_is_decided_in_this_method": false}, "notes_on_the_results": {"notes": ["The highest energy at which Rb 4p holds most of the states is −10.63 eV, and the next band begins 7.25 eV above that.", "The remaining notes are on the crystal's structure and ground state.", "The magnetic order is undecided, since the lowest states are too close to rank with confidence. The spins lie 7.1 Å or more apart and hardly couple, so they would be paramagnetic at all but the lowest temperatures.", "The gap depends on the order: in r²SCAN+rVV10 and on the same k-points, another state, with opposed spins and no net moment, has a gap that is 0.15 eV wider."]}, "run_times": {"this_property": ["Our DFT code, r²SCAN+rVV10 single point with density of states (18 atoms, 36 k-points, 288-point k-mesh for the density of states, spin-polarised): 2.5 min on 16 vCPUs (Intel Xeon)."]}}